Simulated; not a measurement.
{"formula": "Pd2Si", "space_group": "P-62m", "property": "dilute substitutional solute", "of": {"solute": "Se"}, "method": {"name": "r²SCAN supercell, relaxed in a fixed cell and corrected for its strain", "program": "dft", "known_error": "In pure non-magnetic metals, plain r²SCAN missed 22 measured heats of solution by 0.13 eV on average and up to 0.5, 32 changes of volume by 0.6 Å³ and up to 3.8, with transition metals' the worst, and 18 bindings with a vacancy by 0.07 eV and up to 0.2, and all three heats at saturation were 0.3 to 0.7 eV too high; no compound was checked."}, "notes": ["One atom of Se took the place of one of Si or Pd in a supercell of 54 atoms that repeats every 9.5 Å, and the atoms were relaxed in the fixed cell. Each of four unlike sites was calculated.", "An element's sites are numbered in the order in which the structure lists them."], "values": {"replaces": "Si", "site": ["Si", "2d", "1/3", "2/3", 0.5], "heat_of_solution_from_its_element_eV": -0.09, "chemical_potential_of_the_replaced_atom_for_that_heat_from_its_element_eV": -1.28, "heat_of_solution_at_saturation_eV": 0.3, "change_of_volume_Å3_per_solute_atom": 7.4}, "structure": {"cell": {"a": 6.463, "c": 3.51}, "sites": [["Pd", "3f", 0.3937, 0, 0], ["Pd", "3g", 0.7355, 0, 0.5], ["Si", "1a", 0, 0, 0], ["Si", "2d", "1/3", "2/3", 0.5]], "relaxed_in": "r²SCAN", "starting_structure": "a measured one from the Crystallography Open Database"}, "ground_state": {"method": "r²SCAN", "program": "dft", "energy_above_hull_meV_per_atom": 0, "magnetic_order": "none"}, "notes_on_the_results": {"notes": ["Its heat of solution on Si2 is −0.09 eV, counted from trigonal Se (space group P3_121), so dissolving it gives off heat. That is for the growth of the host that favours the solute most, with a chemical potential, counted from the element at 0 K, of −1.28 eV for Si, in equilibrium with solid Pd₃Si from the Materials Project. The heat would be 0.77 eV on Si1, 1.31 eV on Pd1 and 2.32 eV on Pd2, in the growth that favours each. So those differences needn't be site preferences. The Se prefers the site of Si2 to that of Pd1 by 2.04 eV where the host is grown poorest in Si, and the site of Si2 to that of Pd1 by 0.12 eV where it is poorest in Pd. At saturation the heat on Si2 is 0.30 eV, with chemical potentials, counted from the elements at 0 K, of −0.40 eV for Se and −1.28 eV for Si, in equilibrium with solid PdSe from the Materials Project and solid Pd₃Si from the Materials Project. The higher the heat at saturation, the less dissolves.", "With the Se on Si2, relaxing moves the nearest atoms: 9 Pd by 0.04 to 0.17 Å outwards. The Se ends 0.05 Å off the site, and as nearest neighbours has 9 Pd at 2.45 to 2.85 Å. By the cell's stress and the host's bulk modulus, each atom of Se would swell the crystal by 7.4 Å³, or 53% of a mean atom's volume. For the fixed cell's strain, 0.03 eV has been taken off its energy there. This state has no moments, and no run started with one on the solute.", "On Si1 the Se would change the volume by +6.8 Å³, and has 9 Pd at 2.53 to 2.59 Å. On Pd2 it would change the volume by +12.3 Å³, ends 0.57 Å off the site, and has 1 Si at 2.27 Å and 2 Pd at 2.61 Å.", "With the Se on Pd1, a check fails. Of the 15 atoms over 5.3 Å away, it moves 1 by more than the 0.5 Å that is allowed. The largest such move is Si's 0.52 Å, so the supercell may be too small for it, or the crystal unstable. It seems to shift the Fermi level of so small a supercell, which can make its energy far too high. That bears only on a much dearer site's figure.", "No site between the atoms was calculated. Each cell was relaxed again after the Se had been pushed 0.3 Å off its place, so that no symmetry could hold it. That lowered the cell's energy by 0.48 eV for the lone Se on Pd1 and 0.07 eV for the lone Se on Pd2, and the results above are for those forms. A lower form may still have been missed. Zero-point motion and the entropy of vibrations are left out."]}, "run_times": {"this_property": ["Choice of a supercell: 2 s on 16 vCPUs (AMD EPYC).", "r²SCAN single point, 3 runs (9 atoms, 1,458 k-points): 24 to 33 s each on 4 vCPUs, summing to 87 s.", "r²SCAN single point, 12 runs (54 atoms): from 55 s (3×3×3 k-mesh, spin-polarised) to 7.0 min (243 k-points) on 16 vCPUs (AMD EPYC), summing to 39 min.", "r²SCAN relaxation in a fixed cell, 14 runs (54 atoms, 3×3×3 k-mesh): from 31 s (4 steps) to 3.5 min (11 steps) on 16 vCPUs (AMD EPYC), summing to 19 min.", "Together these used 16 vCPU-hours.", "Its runs, timed or not, include those on the perfect crystal, but not any shared ones behind its elements' energies and its competing phases."]}}